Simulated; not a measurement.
{"formula": "Sc3MnAl3Ge2", "space_group": "P-62m", "property": "plasma frequency and Fermi velocity", "method": {"name": "r²SCAN", "program": "The DFT code and BoltzTraP2 26.3.1", "known_error": "In our tests on 28 metals, its plasma frequencies missed the measured ones by 13% in the median and were mostly too high, most of all in the magnets Fe and FeSn, at 1.7 and 2.6 times the measured."}, "notes": ["BoltzTraP2 interpolated the bands from 70 irreducible k-points. The sums over the Fermi surface are at 300 K, without spin–orbit coupling. The plasma frequency is Drude's, unscreened. All electrons are taken to have one mean free path λ, which isn't calculated. Correlations that make electrons heavier are left out.", "These are the figures of the magnetic order that is given, and can change much with that order.", "The remaining notes are on the crystal's structure and ground state.", "r²SCAN can give a metal moments that are too large, or that the real one lacks, and can choose the wrong order."], "values": {"plasma_frequency_eV": 1.97, "rms_fermi_velocity_1e5_m_per_s": 2.19, "resistivity_times_mean_free_path_1e-16_ohm_m2": 30.8, "lowest_plasma_frequency_eV": 1.74, "highest_plasma_frequency_eV": 2.37, "resistivity_times_mean_free_path_along_best_axis_1e-16_ohm_m2": 22.9, "resistivity_times_mean_free_path_along_worst_axis_1e-16_ohm_m2": 37.3}, "structure": {"cell": {"a": 6.706, "c": 4.023}, "sites": [["Sc", "3f", 0.4153, 0, 0], ["Mn", "1a", 0, 0, 0], ["Al", "3g", 0.7616, 0, 0.5], ["Ge", "2d", "1/3", "2/3", 0.5]], "relaxed_in": "r²SCAN", "starting_structure": "a calculated one from the Alexandria database"}, "ground_state": {"method": "r²SCAN", "program": "dft", "energy_above_hull_meV_per_atom": 0, "magnetic_order": "antiferromagnetic"}, "notes_on_the_results": {"notes": ["The plasma frequency is 1.74 eV in the ab plane and 2.37 along c, with a root mean square of 1.97. On their own k-mesh, these sums have 0.54 states per eV and atom at the Fermi level.", "The resistivity times λ is 37.3 × 10⁻¹⁶ Ω m² in the ab plane and 22.9 along c, with a harmonic mean of 30.8."]}, "run_times": {"this_property": ["r²SCAN single point with band energies, 3 runs (18 atoms, 384 k-points, spin-polarised): from 28 s (bands at 32 k-points) to 2.3 min (bands at 320 k-points) on 16 vCPUs (AMD EPYC), summing to 3.4 min.", "BoltzTraP2, band interpolation and Boltzmann transport, 2 runs (18 atoms, 14 bands): 3 s (32 irreducible k-points) and 3 s (70 irreducible k-points) on 4 vCPUs (AMD EPYC).", "Together these used 54 vCPU-minutes."]}}